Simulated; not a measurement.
{"material": "amorphous Si₇₇Ti₁₂P₁₁ oxide", "family": "silicate glasses and oxynitrides", "design": {"base": "Si", "second": "Ti", "second_percent": 12, "third": "P", "third_percent": 11, "fourth": null, "fourth_percent": 0, "nitrogen": 0}, "nominal_atomic_percent": {"O": 67.27, "P": 3.6, "Si": 25.2, "Ti": 3.93}, "method": "One cell of this glass, which learned potentials quenched from the melt and DFT then relaxed. One cell's values scatter about the glass's. Springs kept the hot anions from pairing. So fast a quench leaves more disorder than a real glass has, and the composition may really crystallise or unmix. VASP then calculated the cells in r²SCAN+rVV10 at one k-point, without spin. A cell counts as relaxed if no force is over 0.15 eV/Å. A learned potential proposes how the ions follow a strain or a field, and directions in which it slides are pinned. That can leave one cell's modulus a fifth too high. The moduli are Voigt's averages, an upper bound. Neighbours are counted within 1.32 times the cation's usual distance to its three nearest anions, and their means are over the cations. The mean bond length averages each kind of bond's median. The formation energy is from the elements' crystals and molecules, whose runs had their own cutoff and k-meshes, with no correction. The electrons' responses are plain r²SCAN's. The spectrum is of independent electrons on a finer mesh, with the empty bands raised by HSE06's shift. Tauc's line is fitted where α is 30,000 to 100,000 per cm, and no gap is given where it ends well below the cells' lowest transitions. The index is at 633 nm, from ε∞ in a finite field, with that spectrum's dispersion.", "check_against_measurements": {"summary": "Against measurements on dense films and bulk glasses of oxides and oxynitrides, this method's mean error, and its root-mean-square error in a change, were: density 1% low and 5% (45 cases); Young's modulus 18% low and 21% (29 cases); index 1% high and 3% (34 cases); dielectric constant κ 3% low and 37% (76 cases); Tauc gap 13% low and 23% (31 cases, and 1 with no value). Over amorphous materials of all sorts, they were 1% high and 2% for 50 bond lengths, and 1% high and 13% for 53 coordination numbers. No formation energy or thermal conductivity was compared.", "properties": {"density": {"bar": "met", "least_change_taken_as_resolved": "12%"}, "Young's modulus": {"bar": "missed, with an error in a change of 21% (23% among films), against a bar of 11% and 64% for predicting no change", "least_change_taken_as_resolved": "26%"}, "refractive index": {"bar": "missed, with an error in a change of 4.1% among films, against a bar of 3.5% and 19% for predicting no change", "least_change_taken_as_resolved": "7%"}, "dielectric constant κ": {"bar": "missed, with an error in a change of 37% (45% among films), against a bar of 15% and 90% for predicting no change", "least_change_taken_as_resolved": "57%"}, "Tauc gap": {"bar": "missed, with an error in a change of 23%, against a bar of 9% and 39% for predicting no change", "least_change_taken_as_resolved": "26%"}, "mean bond length": {"bar": "missed, with an error in a change of 2.7% among films, against a bar of 2% and 22% for predicting no change", "least_change_taken_as_resolved": "4%"}, "mean coordination number": {"bar": "missed, with an error in a change of 13% (15% among films), against a bar of 10% and 69% for predicting no change", "least_change_taken_as_resolved": "17%"}}}, "atoms_in_the_cell": {"O": 68, "P": 4, "Si": 25, "Ti": 4}, "density_g_per_cm3": 2.383, "youngs_modulus_gpa": 57.739, "mean_coordination": 4.061, "mean_bond_length_angstrom": 1.64, "formation_energy_ev_per_atom": -2.902, "bulk_modulus_gpa": 28.272, "shear_modulus_gpa": 24.896, "failures": [], "structure_from_the_learned_potential": {"cubic_cell_side_angstrom": 11.411, "positions_angstrom": {"O": [[9.242, 9.369, 1.171], [9.367, 6.97, 4.975], [4.659, 3.152, 3.049], [1.979, 10.646, 1.176], [6.428, 5.046, 3.723], [9.854, 5.768, 9.922], [11.353, 4.316, 8.271], [0.899, 3.232, 10.528], [7.612, 7.407, 9.7], [7.698, 0.171, 3.979], [2.788, 10.686, 6.011], [10.406, 5.179, 3.252], [3.43, 9.845, 10.131], [5.365, 2.778, 9.094], [11.218, 5.449, 5.789], [7.666, 2.55, 2.701], [0.207, 9.048, 1.842], [7.148, 2.06, 10.878], [4.261, 3.497, 6.898], [1.802, 10.211, 3.771], [3.895, 8.167, 6.451], [10.776, 11.065, 11.344], [2.977, 1.25, 2.386], [6.512, 5.602, 6.2], [5.233, 8.048, 8.585], [3.66, 1.474, 4.912], [5.541, 7.384, 4.384], [2.595, 8.213, 2.219], [2.039, 4.881, 6.769], [9.659, 2.576, 9.477], [8.545, 5.915, 7.682], [9.946, 8.832, 3.517], [4.116, 5.379, 5.173], [4.475, 11.051, 0.743], [7.825, 7.728, 3.197], [1.046, 0.758, 9.551], [9.823, 1.724, 4.061], [1.013, 6.136, 1.708], [2.782, 2.532, 8.826], [8.816, 4.504, 5.393], [10.577, 4.544, 0.608], [5.394, 0.7, 3.091], [2.015, 7.734, 11.165], [10.05, 7.092, 1.575], [7.811, 0.974, 8.731], [9.702, 1.486, 6.951], [9.181, 0.536, 1.836], [4.328, 0.923, 7.394], [8.095, 10.981, 11.001], [4.093, 6.006, 7.801], [0.417, 2.956, 5.99], [0.828, 9.565, 9.679], [7.553, 3.471, 7.493], [0.524, 0.102, 5.424], [5.729, 7.33, 1.734], [7.424, 4.818, 9.835], [5.912, 4.733, 1.062], [0.849, 9.024, 5.832], [5.414, 10.947, 5.397], [2.69, 7.854, 8.673], [10.188, 11.268, 8.876], [5.704, 11.358, 9.895], [2.803, 1.478, 11.25], [5.286, 6.517, 10.685], [5.847, 9.033, 10.917], [8.12, 9.16, 5.316], [3.546, 5.997, 1.138], [6.035, 9.629, 3.123]], "P": [[10.201, 8.534, 2.008], [3.963, 7.574, 7.773], [1.441, 10.255, 5.336], [8.715, 8.217, 4.391]], "Si": [[0.526, 4.39, 6.779], [6.199, 8.039, 3.086], [8.563, 1.281, 3.151], [4.075, 0.281, 5.943], [10.889, 5.588, 1.737], [7.855, 4.831, 6.691], [9.982, 5.456, 4.794], [5.131, 6.118, 0.823], [6.184, 11.007, 3.963], [7.143, 0.609, 10.204], [3.61, 4.936, 6.641], [6.051, 7.734, 9.965], [4.197, 2.398, 8.069], [2.279, 6.98, 1.175], [8.408, 6.023, 9.297], [9.324, 10.945, 0.612], [1.87, 2.051, 10.057], [3.076, 0.429, 1.011], [1.709, 9.549, 2.315], [0.033, 10.973, 9.854], [2.226, 8.771, 9.932], [5.627, 5.856, 4.885], [4.15, 1.674, 3.395], [4.853, 10.298, 10.767], [9.421, 1.25, 8.508]], "Ti": [[10.818, 1.553, 5.561], [7.115, 3.147, 9.295], [6.28, 3.74, 2.533], [10.733, 4.074, 10.019]]}}, "structure_relaxed_by_dft": {"cubic_cell_side_angstrom": 11.363, "positions_angstrom": {"O": [[9.183, 9.312, 1.145], [9.378, 6.941, 4.959], [4.632, 3.168, 3.05], [1.95, 10.596, 1.191], [6.401, 5.046, 3.689], [9.928, 5.84, 9.847], [11.247, 4.216, 8.2], [0.871, 3.255, 10.494], [7.627, 7.422, 9.672], [7.692, 0.186, 3.993], [2.761, 10.651, 6.014], [10.343, 5.127, 3.223], [3.384, 9.813, 10.118], [5.37, 2.785, 9.118], [11.201, 5.367, 5.734], [7.652, 2.555, 2.707], [0.192, 8.983, 1.825], [7.136, 2.043, 10.866], [4.289, 3.494, 6.9], [1.792, 10.122, 3.78], [3.919, 8.163, 6.4], [10.71, 11.016, 11.269], [2.946, 1.254, 2.412], [6.48, 5.616, 6.165], [5.244, 8.059, 8.536], [3.655, 1.475, 4.929], [5.469, 7.366, 4.338], [2.568, 8.136, 2.194], [2.044, 4.852, 6.827], [9.555, 2.566, 9.438], [8.52, 5.92, 7.649], [9.881, 8.805, 3.491], [4.08, 5.346, 5.151], [4.443, 11.02, 0.773], [7.787, 7.657, 3.221], [1.012, 0.784, 9.49], [9.844, 1.726, 4.007], [0.977, 6.059, 1.632], [2.782, 2.552, 8.814], [8.765, 4.482, 5.379], [10.418, 4.493, 0.584], [5.377, 0.713, 3.098], [1.975, 7.682, 11.085], [9.977, 7.046, 1.574], [7.732, 0.979, 8.673], [9.644, 1.528, 6.887], [9.121, 0.517, 1.815], [4.325, 0.921, 7.407], [8.032, 10.913, 10.925], [4.123, 6.013, 7.761], [0.509, 2.883, 5.946], [0.803, 9.53, 9.594], [7.498, 3.484, 7.494], [0.478, 0.014, 5.428], [5.718, 7.294, 1.699], [7.525, 4.823, 9.854], [5.903, 4.69, 1.018], [0.892, 8.908, 5.84], [5.394, 10.89, 5.39], [2.713, 7.843, 8.611], [10.118, 11.232, 8.794], [5.63, 11.336, 9.855], [2.753, 1.478, 11.221], [5.292, 6.494, 10.601], [5.816, 9.012, 10.89], [8.099, 9.109, 5.324], [3.534, 5.948, 1.088], [6.05, 9.603, 3.091]], "P": [[10.139, 8.487, 1.989], [3.986, 7.577, 7.722], [1.44, 10.155, 5.342], [8.686, 8.171, 4.394]], "Si": [[0.544, 4.32, 6.745], [6.173, 8.006, 3.058], [8.549, 1.282, 3.138], [4.064, 0.275, 5.956], [10.798, 5.533, 1.703], [7.811, 4.833, 6.675], [9.943, 5.411, 4.767], [5.123, 6.08, 0.785], [6.179, 10.968, 3.962], [7.082, 0.608, 10.153], [3.61, 4.918, 6.637], [6.059, 7.734, 9.918], [4.21, 2.402, 8.08], [2.251, 6.915, 1.134], [8.451, 6.054, 9.267], [9.259, 10.888, 0.585], [1.841, 2.067, 10.02], [3.036, 0.437, 1.034], [1.692, 9.479, 2.313], [0.008, 10.937, 9.777], [2.194, 8.734, 9.868], [5.583, 5.845, 4.849], [4.131, 1.686, 3.406], [4.808, 10.268, 10.745], [9.34, 1.259, 8.439]], "Ti": [[10.802, 1.519, 5.526], [7.132, 3.166, 9.311], [6.258, 3.726, 2.513], [10.656, 4.067, 9.971]]}}, "run_times": ["melt and quench on the learned potential PET-MAD-S 1.6 (with VASP's single points, to correct its pressure), 6 runs (100 to 101 atoms): 6,220 to 9,003 s each on 4 vCPUs (AMD EPYC).", "r²SCAN+rVV10 relaxation in VASP, 6 runs (100 to 101 atoms): 393 to 1,354 s each on 16 vCPUs (AMD EPYC, Intel Xeon).", "r²SCAN response to a field in VASP, 4 runs (100 to 101 atoms): 845 to 2,644 s each on 16 vCPUs (AMD EPYC, Intel Xeon).", "r²SCAN response to a field in VASP (again, by damped steps, as the Born charges had missed their sum rule), 3 runs (100 to 101 atoms): 1,077 to 2,453 s each on 16 vCPUs (AMD EPYC, Intel Xeon).", "r²SCAN+rVV10 force constants in VASP, 4 runs (100 to 101 atoms): 488 to 1,063 s each on 16 vCPUs (AMD EPYC, Intel Xeon).", "r²SCAN+rVV10 elastic constants in VASP, 6 runs (100 to 101 atoms): 833 to 1,657 s each on 16 vCPUs (AMD EPYC, Intel Xeon).", "HSE06 levels in VASP, 4 runs (100 to 101 atoms): 144 to 193 s each on 16 vCPUs (AMD EPYC, Intel Xeon).", "r²SCAN optical spectrum in VASP, 4 runs (100 to 101 atoms): 441 to 672 s each on 16 vCPUs (AMD EPYC, Intel Xeon)."]}